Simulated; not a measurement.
{"formula": "LiNbO2", "space_group": "P6_3/mmc", "property": "core-level shift in X-ray photoemission", "of": {"line": "O 1s", "reference": "IrO₂, in space group 136"}, "method": {"name": "r²SCAN without spin–orbit coupling, with a core electron taken out of one atom in a supercell of 72 atoms, and the valence electrons relaxed (ΔSCF). Our own script subtracts the reference crystal's result", "program": "VASP 6.6.1, with our DFT code and pydefect 0.10.1 for a charged supercell's images", "known_error": "In our tests on 16 lines of oxides with a gap, 11 shifts were 0.4 to 1.5 eV above the measured ones, by 1.1 on average, and the others, which were Ti's and those of the narrow-gap Bi₂O₂Se, were up to 0.8 below them."}, "notes": ["The hole leaves the supercell charged. The screening part includes a correction of +0.23 eV for its periodic images, with the electrons' permittivity of 3.6 to 10.6 that our DFT code gives in r²SCAN.", "Counted from the valence band's top, as the known error's measurements of such crystals are too, a shift tells as much of that top as of the atom's charge. Counted from the Fermi level, as most spectra are, the line would lie higher by up to that top's real distance from the conduction band. The top is r²SCAN's, whose error differs between kinds of state, so a small shift between two crystals with unlike tops may be the functional's.", "A positive shift is a higher binding energy than the reference's. The initial-state part is from the level's depth in the ground state, and the screening part is positive where the hole is screened less well than in the reference. Satellites, vibrations and surfaces are left out.", "The level's depth is from the crystal's own cell, and the screening part from two runs of the supercell with the same settings, with the hole and without. There the hole's atom is a species of its own, and the others may have softer PAW files.", "The reference was calculated at its measured structure.", "The remaining notes are on the crystal's structure and ground state.", "The gap in r²SCAN is typically 20 to 30% too narrow, by our tests."], "structure": {"cell": {"a": 2.903, "c": 10.436}, "sites": [["Li", "2a", 0, 0, 0], ["Nb", "2c", "1/3", "2/3", 0.25], ["O", "4f", "1/3", "2/3", 0.6232]], "relaxed_in": "r²SCAN", "starting_structure": "a measured one from the Crystallography Open Database"}, "values": {"binding_energy_from_the_valence_band_top_eV": 530.98, "binding_energy_shift_eV": 0.98, "initial_state_part_eV": -0.11, "screening_part_eV": 1.09, "counted_from": "the valence band's top", "reference_counted_from": "the Fermi level"}, "ground_state": {"method": "r²SCAN", "program": "our DFT code", "energy_above_hull_meV_per_atom": 0, "magnetic_order": "none"}, "run_times": {"this_property": ["Our DFT code, r²SCAN DFPT permittivity and Born charges with their ground state (8 atoms, 300 k-points, 300-point k-mesh for the density and further k-points of its own for the field's response): 17 s on 4 vCPUs (AMD EPYC).", "pydefect, image-charge correction: 2 s on 4 vCPUs (AMD EPYC).", "Its runs, timed or not, include those on its reference."]}}